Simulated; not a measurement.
{"formula": "Zn2SnSiP4", "space_group": "I-4", "property": "vacancy", "of": {"defect": "Zn vacancy", "site": ["Zn", "2c", 0, 0.5, 0.25], "charge": 0}, "method": {"name": "r²SCAN supercell, relaxed in a fixed cell", "program": "dft", "known_error": "In 25 pure metals the vacancy's energy was 0.3 eV from the measured one on average and up to 1.1 eV off, and five vacancies other than O's in compounds with a gap were 0.2 to 1.1 eV too low; no alloy or metallic compound was checked, and of magnetic compounds only two oxides, whose O vacancies were 0.3 and 0.9 eV too high."}, "notes": ["It is in a supercell of 64 atoms that repeats every 11.0 Å.", "In the compound the chemical potential of Zn is at most its element's, and wherever it is lower, the vacancy costs less by as much.", "This functional tends to spread holes that may really be localised, with a distortion and a deep level, and no starting structure was made to localise a single one.", "Only the neutral defect was calculated, though in a crystal with a gap a charged one may cost less.", "An element's sites are numbered in the order in which the structure lists them.", "The values leave out spin–orbit coupling.", "The remaining notes are on the crystal's structure and ground state.", "The gap in r²SCAN is typically 20 to 30% too narrow, by our tests."], "caution": "Some of these results are doubtful; see the notes after them.", "values": {"formation_energy_with_its_atom_put_in_its_element_eV": 3.45, "the_same_with_no_atom_moved_eV": 3.62, "element_as": "hcp Zn (space group P6_3/mmc)", "change_of_net_moment_muB": null}, "structure": {"cell": {"a": 5.512, "c": 10.9}, "sites": [["Zn", "2a", 0, 0, 0], ["Zn", "2c", 0, 0.5, 0.25], ["Sn", "2b", 0, 0, 0.5], ["Si", "2d", 0, 0.5, 0.75], ["P", "8g", 0.2284, 0.2482, 0.8667]], "relaxed_in": "r²SCAN", "starting_structure": "a calculated one from the Open Quantum Materials Database"}, "ground_state": {"method": "r²SCAN", "program": "dft", "energy_above_hull_meV_per_atom": 9, "magnetic_order": "none"}, "notes_on_the_results": {"notes": ["Of the sites that DFT relaxed, the cheapest is Zn2.", "Relaxing moves the nearest atoms: 4 P by 0.11 Å inwards.", "It has a moment of 1.55 μB. This cell's electrons don't divide between the spins in whole numbers, as a lone defect's would, so its moment is unsure. The crystal's gap in r²SCAN is 1.47 eV, and the vacancy leaves 2.0 holes in the valence band or near it. Electrons or holes crowd the band of so small a cell, and an estimate of that, 0.04 eV, has been taken off the energy.", "A learned potential (PET-OMat) gave DFT its first guesses, and found no other low minimum by pushing the atoms around this vacancy. Four further starting structures for DFT had a new bond between two of the vacancy's anions. Those gave no clearly lower form. Also relaxed: Zn1, 0.01 eV higher (its largest move is P's 0.17 Å)."]}, "run_times": {"this_property": ["The learned potential PET-OMat, relaxations of a supercell with a vacancy (63 atoms, 2 defect positions): 31 s on 16 vCPUs (AMD EPYC).", "r²SCAN relaxation in a fixed cell, 10 runs (9 k-points): from 19 s (63 atoms, 4 steps) to 76 s (63 atoms, 10 steps) on 16 vCPUs (AMD EPYC), summing to 7.4 min.", "r²SCAN single point, 16 runs (63 atoms): from 14 s (9 k-points) to 52 s (9 k-points, spin-polarised) on 16 vCPUs, summing to 9.4 min.", "r²SCAN single point, 2 runs (8 atoms): 8 s (72 k-points) and 9 s (128 k-points) on 4 vCPUs (AMD EPYC).", "Together these used 4.7 vCPU-hours.", "Its runs, timed or not, include those on the perfect crystal, but not any shared ones behind its element's energy."]}}